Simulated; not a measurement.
{"formula": "CoP2O6", "space_group": "C2/c", "property": "orbital make-up of the electronic states", "method": {"name": "r²SCAN+U (U = 2.3 eV on Co), with Löwdin's projections of the states", "program": "our DFT code", "known_error": "In our tests on eleven compounds of Cr to Ni, VASP's U, which acts on other orbitals than our DFT code's, gave the d states 1 to 9 points more of the valence edge, in one made the lowest empty state another band's, and moved the d states' centre up by up to 0.4 eV and the anion's p down by up to 0.6 in the five where those were compared, while another choice of orbitals often changes a share by 10 to 60% of itself."}, "notes": ["Our DFT code projects the states on free atoms' orbitals, made orthogonal by Löwdin's method, and our own script averages over energy, so counts and shares are approximate.", "A shell's centre is the mean energy of the middle 80% of its filled states, over all its element's atoms, and its marks are the means around their 10% and 90% points. Its count includes its share of the bonds, so a formally empty shell has one too.", "Energies are from the valence-band top, and states are counted down to −12 eV. A shell may have gaps between its marks, so its centre is a mean and needn't be a level. Weight in a distant band can pull a mark far out, and the centre too.", "The U lowers the filled states of the shell that it acts on and raises the empty ones, so these figures depend on its size.", "The shares of the highest filled and the lowest empty state are means over any states that are degenerate with them. Those within 0.3 eV can differ, since a flatter band nearby can outweigh that state.", "The rest of the states lies in shells that aren't named, such as most elements' outer s, or in no orbital, as between the atoms. Most metals' empty p shells aren't projected on, so their neighbours' counts and shares take in part of that weight.", "The remaining notes are on the crystal's structure and ground state.", "In our tests on oxides, the gap in r²SCAN with a U missed measured ones by 0.5 eV on average, and was about as often too wide as too narrow.", "r²SCAN+U can choose the wrong magnetic order, or give one to a crystal that really has none."], "caution": "Some of these results are doubtful; see the notes after them.", "structure": {"cell": {"a": 11.808, "b": 8.31, "c": 9.961, "beta": 118.6}, "sites": [["Co", "4c", 0.25, 0.25, 0], ["Co", "4e", 0, 0.5527, 0.25], ["P", "8f", 0.009, 0.2372, 0.4764], ["P", "8f", 0.1964, 0.0077, 0.6957], ["O", "8f", 0.0348, 0.3795, 0.408], ["O", "8f", 0.0477, 0.2574, 0.917], ["O", "8f", 0.0793, 0.113, 0.1558], ["O", "8f", 0.1406, 0.1387, 0.5622], ["O", "8f", 0.201, 0.4197, 0.8239], ["O", "8f", 0.2329, 0.0791, 0.846]], "relaxed_in": "r²SCAN+U (U = 2.3 eV on Co)", "starting_structure": "a measured one from the Crystallography Open Database"}, "values": {"filled_shells": {"Co 3d": {"electrons_per_atom": 7.1, "centre_eV": -2.23, "lower_mark_eV": -5.3, "upper_mark_eV": -0.2}, "P 3p": {"electrons_per_atom": 1.1, "centre_eV": -6.64, "lower_mark_eV": -10.6, "upper_mark_eV": -2.6}, "O 2p": {"electrons_per_atom": 5.0, "centre_eV": -4.02, "lower_mark_eV": -7.9, "upper_mark_eV": -1.5}}, "shares_within_0.3_eV_of_the_valence_band_top_percent": {"Co 3d": 79, "O 2p": 18, "P 3p": 1, "the rest": 1}, "shares_within_0.3_eV_of_the_conduction_band_bottom_percent": {"Co 3d": 95, "O 2p": 2, "P 3p": 1, "the rest": 2}, "shares_of_the_highest_filled_state_percent": {"Co 3d": 75, "O 2p": 23, "P 3p": 1, "the rest": 1}, "shares_of_the_lowest_empty_state_percent": {"Co 3d": 95, "O 2p": 2, "P 3p": 1, "the rest": 2}, "other_spins_edge_below_the_valence_band_top_eV": 0.03, "other_spins_edge_above_the_conduction_band_bottom_eV": 0.11, "top_and_bottom_have_opposite_spins": false}, "ground_state": {"method": "r²SCAN+U", "program": "our DFT code", "energy_above_hull_meV_per_atom": 0, "magnetic_order": "ferrimagnetic", "kind_of_order_is_decided_in_this_method": false}, "notes_on_the_results": {"notes": ["What a shell has below the lowest energy that is counted, as in the 2s bands of N, O and F, is left out, so its count can be short. That limit may run through a band here, so the marks and centres of P 3p may depend on it.", "The remaining notes are on the crystal's structure and ground state.", "The magnetic order is undecided, since the lowest states are too close to rank with confidence.", "The electrons with a U may settle in several states, and this is the lowest that a search found in this cell."]}, "run_times": {"this_property": ["Our DFT code, r²SCAN+U single point with density of states (36 atoms, 4×4×4 k-mesh, 9×9×9 k-mesh for the density of states, spin-polarised): 5.7 min on 16 vCPUs (AMD EPYC)."]}}